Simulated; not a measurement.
{"formula": "Bi4Te3S3", "space_group": "R3m", "property": "second-order optical susceptibility", "method": {"name": "r²SCAN perturbation theory to third order, for the electrons at low frequency with the ions held, on the structure from r²SCAN+rVV10", "program": "The DFT code, with our own scripts for the figures over directions", "known_error": "The error of these figures isn't known, since our tests against measurement counted no such run."}, "notes": ["The response has local fields but no excitons, and keeps r²SCAN's own gap, which is about 0.6 eV on its k-mesh, though a mesh can miss the band edges.", "Where a cation has a lone pair, as Pb, Bi and Sn can, r²SCAN can greatly overstate the polar distortion, as it did in PbTiO₃ and Sn₂P₂S₆.", "The remaining notes are on the crystal's structure and ground state.", "Without spin–orbit coupling, the gap in r²SCAN+rVV10 of a compound of Pb, Bi or Po can be far wider than the real one, as it is in PbTe and Bi₂Te₃.", "With spin–orbit coupling a gap in r²SCAN+rVV10 is usually too narrow, so it needn't be nearer the real one than the gap without."], "caution": "Some of these results are doubtful; see the notes after them.", "structure": {"cell": {"a": 4.197, "c": 59.633}, "sites": [["Bi", "3a", 0, 0, 0], ["Bi", "3a", 0, 0, 0.1013], ["Bi", "3a", 0, 0, 0.4937], ["Bi", "3a", 0, 0, 0.6072], ["Te", "3a", 0, 0, 0.1907], ["Te", "3a", 0, 0, 0.4046], ["Te", "3a", 0, 0, 0.9103], ["S", "3a", 0, 0, 0.3038], ["S", "3a", 0, 0, 0.689], ["S", "3a", 0, 0, 0.7979]], "relaxed_in": "r²SCAN+rVV10", "starting_structure": "a calculated one from the Materials Project"}, "values": {"powder_d_pm_per_V": null, "largest_d_with_pump_and_harmonic_polarised_alike_pm_per_V": null}, "ground_state": {"method": "r²SCAN+rVV10", "program": "dft", "energy_above_hull_meV_per_atom": 14, "magnetic_order": "none"}, "notes_on_the_results": {"notes": ["This run failed a check, so its figures are only in these notes, as calculated, and aren't given as values. In r²SCAN+rVV10 the least direct gap is only 0.54 eV, under our limit of 0.7 eV, below which a response of third order depends strongly on the gap, and may not be converged.", "d = χ⁽²⁾/2 in pm/V, with x along a and z along c: d₂₂ = +464, d₃₁ = −342, d₃₃ = −62.1, and symmetry gives the rest.", "Kurtz and Perry's root mean square over orientations, as for a powder, is 470 pm/V. With the pump and its harmonic polarised alike, d reaches 707 pm/V, at θ = 65° from z and φ = 30° from x.", "The electrons' refractive index at low frequency is 4.398 for light polarised across c and 3.436 along it. Miller's ratio, the powder's d over the cube of the mean susceptibility of 15.8, is 0.119 pm/V. The run bounds its own numerical error at 0.46 pm/V in an entry of d.", "Spin–orbit coupling, which this response leaves out, closes the crystal's calculated gap, and if it closes the real one these values don't hold."]}, "run_times": {"this_property": ["r²SCAN DFPT Raman tensors and χ⁽²⁾ with their ground state (10 atoms, 49 k-points, 392-point k-mesh for the density and further k-points of its own for the field's response): 47 min on 16 vCPUs (AMD EPYC)."]}}